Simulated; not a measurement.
{"formula": "Ba2Sb3", "space_group": "P2_1/c", "property": "surface energy and band edges", "of": {"face": "(0 0 1)", "termination": "half a plane of Ba, with half a plane of Ba at 0.25 Å and Sb at 1.26 Å beneath it as cut"}, "method": {"name": "r²SCAN+rVV10 on a slab, with HSE06 for the band edges that are marked so", "program": "dft", "known_error": "In our tests on ten faces, ionisation energies were on average 0.4 eV off in HSE06 and 0.8 in r²SCAN, and up to 1.1 and 1.7 too low (MgO), and seven faces' affinities 0.3 and 0.4 eV off on average, and up to 0.9 and 1.2; the surface energy is untested."}, "notes": ["The cut isn't flat, but goes round some atoms.", "The cut breaks 17.0 Ba–Sb (3.59 to 3.78 Å) bonds per nm², besides 3.2 Ba–Ba (4.28 to 4.45 Å) contacts, for the two new faces together.", "The slab is bare and stoichiometric. A learned potential (PET-OMat) chose its cut and starting positions, from which r²SCAN+rVV10 relaxed it, with its middle held. A reconstruction may have been missed.", "The values leave out spin–orbit coupling.", "The remaining notes are on the crystal's structure and ground state.", "Without spin–orbit coupling, a narrow gap in r²SCAN+rVV10 of a compound of Sb, Te, Hg or Tl can be too wide as well as too narrow."], "caution": "Some of these results are doubtful; see the notes after them.", "structure": {"cell": {"a": 6.969, "b": 13.516, "c": 15.881, "beta": 90.25}, "sites": [["Ba", "4e", 0.024, 0.2273, 0.2387], ["Ba", "4e", 0.2478, 0.6229, 0.0077], ["Ba", "4e", 0.2514, 0.126, 0.9922], ["Ba", "4e", 0.4731, 0.5246, 0.2446], ["Sb", "4e", 0.0007, 0.0205, 0.6683], ["Sb", "4e", 0.1024, 0.5484, 0.6581], ["Sb", "4e", 0.2416, 0.1162, 0.4197], ["Sb", "4e", 0.2599, 0.6336, 0.4287], ["Sb", "4e", 0.411, 0.7056, 0.6652], ["Sb", "4e", 0.4935, 0.2295, 0.6593]], "relaxed_in": "r²SCAN+rVV10", "starting_structure": "a calculated one from the Materials Project", "slab": {"atoms": 80, "thickness_A": 31.8, "surface_cell": {"a": 6.97, "b": 13.52, "gamma": 90.0}}}, "values": {"surface_energy_J_per_m2": 0.67, "ionisation_energy_eV": 2.25, "electron_affinity_eV": 1.73, "ionisation_energy_hse06_eV": 2.31, "electron_affinity_hse06_eV": 1.61, "gap_at_face_eV": 0.52, "tensile_surface_stress_averaged_over_directions_N_per_m": -0.1, "outer_atoms_move_out_from_slab_middle_A": {"Ba": -0.3}}, "ground_state": {"method": "r²SCAN+rVV10", "program": "dft", "energy_above_hull_meV_per_atom": 0, "magnetic_order": "none"}, "notes_on_the_results": {"notes": ["Another cut of this face, which the learned potential puts about as low or lower, wasn't calculated to the end or failed a check."]}, "run_times": {"this_property": ["The learned potential PET-OMat, first guess at the structure, which DFT may not use (40 atoms): 9 s on 4 vCPUs (Intel Xeon).", "The learned potential PET-OMat, screening and relaxations of candidate slabs, 4 runs: from 97 s (at most 128 atoms, 1 face) to 7.1 min (at most 128 atoms, 13 faces) on 16 vCPUs (AMD EPYC), summing to 14 min.", "r²SCAN+rVV10 relaxation in a fixed cell, 11 runs (cell with vacuum): from 2.2 min (40 atoms, 8 k-points, 6 steps) to 11 min (80 atoms, 9 k-points, 6 steps) on 16 vCPUs, summing to 53 min.", "r²SCAN+rVV10 relaxation in a fixed cell, 2 runs (40 atoms, 8 k-points, cell with vacuum): 6 s (9 steps) and 6 s (7 steps) on one H100 GPU.", "r²SCAN+rVV10 relaxation in a fixed cell (160 atoms, 9 k-points, cell with vacuum, 14 steps): 27 min on 32 vCPUs (Intel Xeon).", "r²SCAN+rVV10 single point, 22 runs: from 24 s (40 atoms, 36 k-points) to 20 min (160 atoms, 9 k-points, cell with vacuum) on 16 vCPUs, summing to 85 min.", "r²SCAN+rVV10 single point, 2 runs (160 atoms, 16 k-points, cell with vacuum): 16 to 17 min each on 32 vCPUs (Intel Xeon).", "r²SCAN+rVV10 single point (40 atoms, 10 k-points, cell with vacuum): 3 s on one H100 GPU.", "r²SCAN+rVV10 single point with band energies, 5 runs: from 21 s (40 atoms, 12 k-points, bands at 1 k-point) to 14 min (120 atoms, 6 k-points, bands at 14 k-points, cell with vacuum) on 16 vCPUs (Intel Xeon), summing to 33 min.", "HSE06 single point with band energies (40 atoms, 4 k-points, bands at 6 k-points): 1.9 min on 32 vCPUs (Intel Xeon).", "HSE06 single point, 3 runs (cell with vacuum): from 7.3 min to 8.2 min (both of those: 40 atoms, 6 k-points) on 16 vCPUs (Intel Xeon), summing to 23 min.", "Together these used 88 vCPU-hours and 16 s of an H100.", "These runs were for 7 cuts of its faces together."]}}